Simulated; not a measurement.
{"formula": "CdZn2Se3", "space_group": "Cc", "property": "spin–orbit splittings at the band edges", "method": {"name": "r²SCAN with spin–orbit coupling", "program": "dft", "known_error": "In our tests on 11 semiconductors with no atom heavier than tellurium, r²SCAN's split-off energies were typically 5% under the measured ones (in Carrier and Wei, arXiv:cond-mat/0403409), while its gaps are usually too narrow, and its spin splittings have had only one test against measurement (Sakano et al., arXiv:1205.3005)."}, "notes": ["The bands, and so the gap, were made self-consistent with spin–orbit coupling, with no atom moved.", "The remaining notes are on the crystal's structure and ground state.", "The gap in r²SCAN+rVV10 is typically 20 to 30% too narrow, by our tests."], "values": {"r²SCAN_gap_without_the_coupling_eV": 1.55, "r²SCAN_gap_with_the_coupling_eV": 1.44, "valence_top_at": "Γ", "conduction_bottom_at": "Γ", "valence_split_off_energy_eV": 0.36, "valence_spin_splitting_meV": 0, "valence_spin_splitting_coefficient_α_eV_Å": "under 0.05", "conduction_spin_splitting_meV": 0, "conduction_spin_splitting_coefficient_α_eV_Å": "under 0.05"}, "structure": {"cell": {"a": 7.084, "b": 12.315, "c": 7.062, "beta": 109.13}, "sites": [["Cd", "4a", 0, 0.0867, 0], ["Zn", "4a", 0.0005, 0.417, 0.0023], ["Zn", "4a", 0.0014, 0.2545, 0.5033], ["Se", "4a", 0.1068, 0.4184, 0.3697], ["Se", "4a", 0.1348, 0.2615, 0.8716], ["Se", "4a", 0.1374, 0.0938, 0.393]], "relaxed_in": "r²SCAN+rVV10", "starting_structure": "a calculated one from the Alexandria database"}, "ground_state": {"method": "r²SCAN+rVV10", "program": "dft", "energy_above_hull_meV_per_atom": 7, "magnetic_order": "none"}, "notes_on_the_results": {"notes": ["Without the coupling, the valence edge at Γ has three levels within 18 meV. With it, the second pair of levels there lies 11 meV lower than the first, and the third 370 meV lower. That fits one threefold level which the crystal field has split, with a split-off energy of 364 meV, though the levels' orbitals weren't examined.", "Without the coupling, the conduction edge isn't a threefold level that lies clear of the other bands, so it gets no split-off energy.", "Spins at the valence edge: the band's two branches lie within 1 meV of each other. Near Γ they have no splitting that is linear in k, or one with a coefficient under 0.05 eV Å.", "Spins at the conduction edge: the band's two branches lie within 1 meV of each other. Near Γ they have no splitting that is linear in k, or one with a coefficient under 0.05 eV Å."]}, "run_times": {"this_property": ["r²SCAN single point, 2 runs (12 atoms): 9 s (36 k-points) and 29 s (135 k-points) on 4 vCPUs (AMD EPYC).", "r²SCAN single point with band energies (12 atoms, 36 k-points, bands at 64 k-points): 10 s on 16 vCPUs (AMD EPYC).", "r²SCAN single point with band energies (12 atoms, 36 k-points, bands at 11 k-points): 36 s on 4 vCPUs (Intel Xeon).", "r²SCAN+SOC single point with band energies (12 atoms, 36 k-points, with a search for the band edges over many further k-points): 6.1 min on 16 vCPUs (AMD EPYC).", "Together these used 1.8 vCPU-hours."]}}